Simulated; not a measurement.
{"step": "CH2C(O)CHC(CH2)O* + O* → CH2C(O)CHC(CH)O* + OH*", "face": "Ir(100)", "about": "Part of a network of reactions for the thermal atomic layer deposition of Ir on itself. The slab was cut from the crystal at rev-vdW-DF2's lattice (a = 3.859 Å), and is 7.7 Å thick, with its lowest 60% of atoms held. In rev-vdW-DF2 its surface energy is 22% above that of the lowest face that was tried, (111). In rev-vdW-DF2's tests of this slab with Cl, CO and an adatom, a finer k-mesh than the energies' moved an energy of adsorption by up to 0.009 eV (0.5%), a wider cell (where the site was the same) by 0.02 eV (0.9%), and more held layers by 0.06 eV (3.3%), where the percentages are of those energies' mean size. This face is as it was cut. A real clean Ir(100) takes on a denser, nearly hexagonal top layer, which many adsorbates undo, and which wasn't calculated.", "method": "Plane-wave PAW DFT in our DFT code. rev-vdW-DF2 made the structures and vibrations, from starts that learned potentials proposed, and r²SCAN+rVV10, optB88-vdW and RPBE are single points on those structures. optB88-vdW is close kin to rev-vdW-DF2, so their agreement shows little, and RPBE has no dispersion, so it binds large fragments too weakly. A star marks what is adsorbed. Each fragment is alone in its cell on a clean face, where a film that grows is crowded and rough. Energies are electronic, with no zero-point energy unless they say so. The slab is Ir80, with its lowest 48 atoms held, in a cell of 1.19 nm² by 25 Å, with a dipole correction. Its k-mesh is 2×2 shifted for structures and 3×3 shifted for energies, which are extrapolated from a Gaussian smearing of 0.2 eV. Each energy had a search for lower electronic states. rev-vdW-DF2's also tested for a magnet, and the other methods have spin only where it found one. Wavenumbers are with the slab held still, so by the reduced mass the stretch of a bond to one of its atoms is too low, by up to about half where that atom is much the lighter. Reactants and products are each at their lowest found, and apart, from runs that aren't among those timed here. Atoms count as bonded within 1.22 times the sum of their covalent radii plus 0.1 Å, and hollows of different stacking aren't told apart.", "search": "The learned potential PET-MAD began 18 scans and 40 guesses with the bonds half made, and refined the lowest, which it also tried at 24 other places. Another learned potential climbed from 32 copies of the lowest tops. DFT tried 1 of the lowest paths, and a lower one may exist. Moves between sites and conformers are taken to be faster than the step. One calculator jumped between all these structures, which is the likely cause of any warning on its trajectory's energy.", "known_errors": ["Against 15 barriers of small molecules on Ru, Rh, Ir and NiAl, derived from measurements (three are those of functionals that match molecular beams, one of them RPBE), the mean absolute error was 0.41 eV (46% of the mean size) in rev-vdW-DF2, 0.50 (55%) in r²SCAN+rVV10, 0.35 (39%) in optB88-vdW and 0.16 (18%) in RPBE. On average rev-vdW-DF2 put the 7 from the gas 0.56 eV (77%) too low, the 5 splittings on the surface 0.29 eV (31%) too low and the 3 recombinations 0.28 eV (22%) too high. In rev-vdW-DF2, 29 differences between them of over 0.2 eV (0.87 on average) were 58% off, and 86% had the right sign. So rev-vdW-DF2 missed our pass mark (0.2 eV and 25%, with differences under 50% off and 85% right in sign). RPBE met it. Trends between faces are barely tested. No measured case had a halogen, a precursor or a large ligand, or was on Mo or a silicide.", "A random 162 steps were searched again on PET-MAD alone, about three times as hard and from another seed. In rev-vdW-DF2 its top was over 0.1 eV lower (about 14% of a typical barrier) in 24, and that much higher in 11. Only 10 of the lower ones were converged saddles that lead to the products, and those were at most 0.5 eV lower.", "As a test of the program alone, VASP made r²SCAN+rVV10 single points on the same structures for 1099 steps of smaller fragments without spin. Its barriers differed from our DFT code's by a mean 0.004 eV (0.6% of their mean size), and by at most 0.03."], "outcome": "The top is a saddle that was converged on DFT's forces, with a negative curvature along its mode. DFT relaxations from its two sides gave the structures before and after it. Those could stop at 0.05 eV/Å, so either may be a shelf and no true minimum.", "top_above_the_reactants_eV": {"rev-vdW-DF2": 1.12, "r²SCAN+rVV10": 1.2, "optB88-vdW": 1.18, "RPBE": 1.22, "range": "0.10 eV, 8% of their mean size (0.08 eV without RPBE)"}, "reaction_energy_eV": {"rev-vdW-DF2": -0.1, "r²SCAN+rVV10": -0.12, "optB88-vdW": -0.02, "RPBE": -0.15, "range": "0.13 eV, of values near zero (0.10 eV without RPBE)", "signs": "too near zero to tell"}, "rates": {"about": "By transition-state theory, at kT/h over the highest in free energy of the top and the two sides, with no tunnelling, diffusion or count of equivalent paths. Where two fragments meet, a constant is per site, and is to be multiplied by both coverages. The adsorbate's atoms vibrate harmonically on a rigid slab, with imaginary modes and those under 50 cm⁻¹ raised to that, which understates the entropy of what is loosely bound.", "°C": [200, 300, 400], "forward": {"rev-vdW-DF2_zero_point_change_to_the_top_eV": -0.17, "rev-vdW-DF2_prefactor_over_the_top_at_300_°C_per_s": "4.4e+12", "log10_rate_constant_per_s": {"rev-vdW-DF2": [2.5, 4.3, 5.6], "r²SCAN+rVV10": [1.7, 3.6, 5.0], "optB88-vdW": [1.8, 3.7, 5.1], "RPBE": [1.4, 3.4, 4.9], "range": [1.1, 0.9, 0.7], "range_without_RPBE": [0.8, 0.7, 0.6]}}, "backward": {"rev-vdW-DF2_zero_point_change_to_the_top_eV": -0.15, "rev-vdW-DF2_prefactor_over_the_top_at_300_°C_per_s": "4.7e+12", "log10_rate_constant_per_s": {"rev-vdW-DF2": [1.3, 3.3, 4.7], "r²SCAN+rVV10": [0.2, 2.4, 4.0], "optB88-vdW": [1.4, 3.4, 4.8], "RPBE": [-0.3, 2.0, 3.6], "range": [1.7, 1.4, 1.2], "range_without_RPBE": [1.2, 1.0, 0.8]}}}, "in_rev-vdW-DF2": {"apart": {"CH2C(O)CHC(CH2)O*": "C to 1 Ir (×3); O to 2 Ir (×2)", "O*": "O to 2 Ir", "CH2C(O)CHC(CH)O*": "C to 2 Ir; C to 1 Ir (×3); O to 1 Ir; O to 2 Ir", "OH*": "O to 2 Ir"}, "along_the_path": {"before": {"eV_against_the_top_on_the_structures_mesh": -1.14, "parting_C1–H2_Å": 1.1, "forming_H2–O13_Å": 2.38, "bonded": "C to 1 Ir (×3); O to 2 Ir (×3)"}, "top": {"eV_against_the_top_on_the_structures_mesh": 0.0, "parting_C1–H2_Å": 1.53, "forming_H2–O13_Å": 1.17, "bonded": "C to 1 Ir (×4); O to 2 Ir (×3)"}, "after": {"eV_against_the_top_on_the_structures_mesh": -0.27, "parting_C1–H2_Å": 2.33, "forming_H2–O13_Å": 0.98, "bonded": "C to 1 Ir (×3); O to 2 Ir (×3)"}}, "at_the_top": {"bonds_to_the_slab_Å": {"C1–Ir(s)": [2.06], "O5–Ir(s)": [2.14, 2.2], "C6–Ir(s)": [2.15], "C8–Ir(s)": [2.5], "C9–Ir(s)": [2.15], "O12–Ir(s)": [2.16, 2.24], "O13–Ir(s)": [2.04, 2.08]}, "own_bonds_Å": {"C1–C4": 1.44, "C4–O5": 1.34, "C4–C6": 1.48, "C6–C8": 1.47, "C8–C9": 1.46, "C8–O12": 1.34, "H2–O13": 1.17}, "bader_charge_e": -1.54, "bader_charges_e": {"C1": -0.29, "C4": 0.56, "O5": -1.0, "C6": -0.11, "C8": 0.57, "C9": -0.11, "O12": -1.01, "O13": -0.89}, "work_function_eV": {"clean": 5.81, "with_it": 5.14}, "d_band_centre_of_the_bonded_atoms_when_clean_eV": -2.02, "largest_move_of_a_slab_atom_Å": 0.13, "wavenumbers_cm-1": "1253i 157 187 205 268 278 310 323 357 400 412 438 461 494 514 553 577 613 682 742 754 820 854 877 977 984 1017 1123 1178 1211 1241 1249 1296 1355 1408 2986 3002 3055 3070", "structure_Å": "C1 0.00 0.00 2.05; H2 0.68 1.36 1.91; H3 -0.87 0.08 2.71; C4 0.66 -1.27 1.98; O5 1.97 -1.28 1.66; C6 -0.01 -2.58 2.15; H7 -0.94 -2.55 2.72; C8 0.60 -3.90 1.99; C9 -0.17 -5.13 2.16; H10 0.43 -5.98 2.55; H11 -1.13 -5.01 2.67; O12 1.90 -4.06 1.69; O13 0.89 2.46 1.56; Ir(s) -0.46 -0.01 0.05; Ir(s) 2.39 0.03 0.01; Ir(s) 2.42 -2.73 0.07; Ir(s) -0.49 -2.74 0.06; Ir(s) -0.46 -5.47 0.06; Ir(s) 2.34 -5.52 0.06; Ir(s) 2.34 2.70 0.09; Ir(s) -0.48 2.72 0.08"}}, "run_times": ["a search for a fragment's poses with the learned potential PET-MAD (92 atoms): 756 s on 16 vCPUs (AMD EPYC).", "a search for a step's saddles with the learned potential PET-MAD (93 atoms): 1,923 s on 16 vCPUs (AMD EPYC).", "rev-vdW-DF2 search for a saddle and its ends in our DFT code, with the learned potential PET-MAD choosing the steps (93 atoms): 2,679 s on 16 vCPUs (Intel Xeon).", "rev-vdW-DF2 relaxation of a slab in our DFT code (80 atoms): 58 s on 16 vCPUs (Intel Xeon).", "rev-vdW-DF2 single point on a slab in our DFT code, with a search for lower electronic states, 3 runs (80 to 93 atoms): 29 to 641 s each on 16 vCPUs (AMD EPYC).", "r²SCAN+rVV10 single point on a slab in our DFT code, with a search for lower electronic states, 2 runs (80 to 93 atoms): 193 to 805 s each on 16 vCPUs (AMD EPYC, Intel Xeon).", "optB88-vdW single point on a slab in our DFT code, with a search for lower electronic states, 2 runs (80 to 93 atoms): 49 to 85 s each on 16 vCPUs (AMD EPYC).", "RPBE single point on a slab in our DFT code, with a search for lower electronic states, 2 runs (80 to 93 atoms): 56 to 136 s each on 16 vCPUs (AMD EPYC, Intel Xeon).", "searches for saddles and their ends with a learned potential, and not DFT (93 atoms): 17 s on one shared H100.", "rev-vdW-DF2 force constants of an adsorbate by finite differences in our DFT code, 3 runs (93 atoms): 768 to 985 s each on 16 vCPUs (AMD EPYC, Intel Xeon)."]}